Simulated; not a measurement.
{"formula": "Sc3RhGa3Ge2", "space_group": "P-62m", "property": "optical response and colour of a metal", "method": {"name": "r²SCAN", "program": "dft", "known_error": "In our tests on 21 metals, its reflectance near 633 nm missed the measured one by 4 percentage points in the median, but by 19 to 28 in copper, TiN and AuAl₂, and in an earlier test by 38 in VN."}, "notes": ["The spectrum is that of independent particles, without local fields or spin–orbit coupling. The free electrons' damping isn't calculated, but taken as 0.1 eV. The transitions between bands are smeared by 0.1 eV, and their lifetimes, which would smooth peaks and dips, are left out.", "A reflectance is a flat surface's at normal incidence, and the colour is that of its mirror reflection in daylight. They and ε are means over polarisations. The film is free-standing and has that mean ε, and the sunlight is AM1.5G. The sphere is far smaller than the wavelength, and a value for a range is a mean over photon energy. The dip is the lowest clear local minimum from 390 to 750 nm, and its place is only rough.", "The lowest plasmon is taken as the first energy at which ε₁ rises through zero with an ε₂ under 2, or under 5 if that zero is sharp. The strongest peak of energy loss can lie far higher. Over 8 eV ε₁ often grazes zero, so the plasmon can be many eV wide, and another zero could have counted. Its energy hasn't been tested against measurement."], "structure": {"cell": {"a": 6.655, "c": 4.04}, "sites": [["Sc", "3f", 0.4129, 0, 0], ["Rh", "1a", 0, 0, 0], ["Ga", "3g", 0.76, 0, 0.5], ["Ge", "2d", "1/3", "2/3", 0.5]], "relaxed_in": "r²SCAN", "starting_structure": "a calculated one from the Open Quantum Materials Database"}, "values": {"unscreened_plasma_energy_of_free_electrons_eV": 2.79, "least_unscreened_plasma_energy_over_polarisations_eV": 2.69, "polarisation_of_plasmon_and_onset": "none, as they are those of the mean ε", "lowest_plasmon_eV": 15.61, "interband_onset_eV": null, "reflectance_percent": {"450 nm": 55, "550 nm": 49, "633 nm": 50, "650 nm": 51}, "permittivity_at_633_nm": {"ε1": 11, "ε2": 21}, "dip_in_reflectance": {"wavelength_nm": 390, "reflectance_percent": 47}, "interband_ε2": {"0.5 eV": 30, "0.75 eV": 8.5, "1 eV": 16, "1.25 eV": 20, "1.5 eV": 20, "2 eV": 20, "3 eV": 19, "5 eV": 10}, "colour_CIELAB": {"L*": 76, "a*": 3, "b*": -4, "C*": 5}, "sunlight_absorbed_by_an_opaque_piece_percent": 50, "daylight_through_a_10_nm_film_percent": 21, "width_of_hyperbolic_range_eV": 0.0, "absorption_of_a_small_sphere_in_water_um2_per_um3": {"400 to 700 nm": 9.3, "700 to 1350 nm": 3.4}, "mean_interband_ε2_from_800_to_2500_nm": 17}, "ground_state": {"method": "r²SCAN", "program": "dft", "energy_above_hull_meV_per_atom": 0, "magnetic_order": "none"}, "notes_on_the_results": {"notes": ["The free electrons' plasma energy is 2.79 eV (2.7 across c and 3.0 along c). The mean ε₁ first rises through zero at 0.66 eV, but with an ε₂ of 14 that is too damped to count as a plasmon. The lowest zero that is sharp, or has little loss, is the plasmon at 15.61 eV.", "Up to 8 eV, the mean ε₂ of the transitions between bands has local peaks of 23 at 1.8 eV, 27 at 2.7 eV and 21 at 3.4 eV. It is already over 1 at 0.3 eV, the lowest energy that is looked at, so no onset is given. A clear window, in which it stays under 1 just above the plasmon, is looked for only where the plasmon lies under 5 eV.", "At 633 nm, depending on the polarisation, it reflects 49% across c and 52% along c, a contrast of 3 points.", "Between 0.5 and 5 eV, a small sphere of it in water absorbs with its most prominent peak at 0.67 eV, where its cross-section for each volume is 4.9 μm² per μm³ and ε is 0.68 + 9.3i for the polarisation that absorbs most. By 5 eV that cross-section has risen further, to 53. The sphere's plasmon needs ε₁ near −3.5 and a small ε₂.", "From 2.85 eV to 3.03 eV, ε₁ is negative for one polarisation and positive for another, and that is the widest of several such stretches. But to count as hyperbolic it has to be larger in size than ε₂ in both, and no such range is 0.05 eV wide. Within that stretch it comes nearest at 2.92 eV, where ε is −1.2 + 23i across c and 3.4 + 18i along c."]}, "run_times": {"this_property": ["r²SCAN single point with independent-particle optics (9 atoms, 539 k-points, 127 bands, k·p interpolation between the k-points): 79 s on 4 vCPUs (AMD EPYC)."]}}